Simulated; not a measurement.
{"material": "amorphous Hf₅₃La₃₈Zr₉ oxynitride with 36% N", "nominal_atomic_percent": {"Hf": 20.92, "La": 15.0, "N": 21.79, "O": 38.74, "Zr": 3.55}, "how_its_cells_were_made": "The learned potential PET-MAD-S 1.6 cooled 6 melts of about 99 atoms (starting temperature 4400 to 4500 K) at 97 to 99 K/ps, with its pressure corrected to DFT's, to 45% of their starting temperature, and then to 300 K in a few ps. VASP, in r²SCAN+rVV10 without spin, then relaxed each glass's atoms and volume at 0 K. Springs kept the hot anions from pairing. So fast a quench leaves more disorder than a real glass has, and the composition may really crystallise or unmix.", "cells": 6, "density": {"method": "The volume that VASP's r²SCAN+rVV10 gave after the learned potential's quench.", "known_error": "It was 4% from the measured density (root mean square) in 45 oxide glasses and dense films.", "g_per_cm3": 7.92}, "thermal_conductivity": {"method": "Calculated by the harmonic theory of Allen and Feldman, in r²SCAN+rVV10 without spin, by our plane-wave PAW DFT code. That relaxed each cell's atoms again at its volume, to 0.003 eV/Å, and found its force constants by perturbation theory, at 500 eV and Γ. They were interpolated to 4×4×4 wavevectors, with the long-ranged forces of the Born charges. A mode's diffusivity sums its couplings to the others by the heat flux, and we gave that sum's delta function a Gaussian's standard deviation of 0.96 to 1 meV, which is four spacings of the lower half of the modes. The modes have Bose–Einstein statistics, and the structure is frozen at every temperature. Anharmonicity, the long free paths of sound waves, any electrons' heat and a film's interfaces are left out.", "known_error": "It usually reads low, and it failed its check on films. For about 55 bulk oxide glasses at room temperature, it gave a median 0.8 of the measured value, and 0.65 to 1.1 for eight in ten. About a quarter of those were measured as diffusivities, which we multiplied by our own heat capacities. For 19 oxide and nitride films the median was 0.8 too, but that range was 0.5 to 1.6, and it predicted the changes between one laboratory's films no better than assuming none. In–Zn and In–Ga–Zn oxides read 0.45 to 0.75, and no oxide of Hf or Zr could be checked. Other temperatures are nearly unchecked, and the cold values can be much lower still, as Si₃N₄'s was at 100 K.", "numerical_tests": "In tests on three to fourteen oxide cells each, other k-points, a higher cutoff or HSE06 moved the value at 300 K by under 2%. Twice the atoms moved Al₂O₃'s by 2%, and SiO₂'s by −1 ± 8%. VASP's force constants, with our own sum, agreed within 3% in two cells.", "at_300_k_w_per_m_k": 0.729, "its_standard_error_over_the_cells": 0.01, "by_cell_at_300_k_w_per_m_k": {"1": 0.697, "2": 0.74, "3": 0.711, "4": 0.723, "5": 0.77, "6": 0.734}, "thermal_diffusivity_at_300_k_mm2_per_s": 0.329, "by_temperature_w_per_m_k": {"100 K": 0.392, "150 K": 0.522, "200 K": 0.616, "250 K": 0.683, "300 K": 0.729, "400 K": 0.786, "500 K": 0.817, "600 K": 0.835}}, "minimum_thermal_conductivity": {"method": "Cahill and Pohl's formula, for comparison, with the speeds of sound from Voigt's averages of VASP's r²SCAN+rVV10 elastic constants. For those a learned potential proposed how the ions follow a strain.", "known_error": "For about 75 oxides and nitrides, the value at 300 K was a median 1.0 times the measured one, and 0.7 to 1.6 for eight in ten. Such cells' Young's moduli average about a fifth under the measured ones, so the speeds are probably a tenth low.", "longitudinal_and_transverse_speeds_km_per_s": [4.53, 2.35], "at_300_k_w_per_m_k": 0.78, "at_high_temperature_w_per_m_k": 0.85}, "thermodynamics": {"method": "Our harmonic sums over the same r²SCAN+rVV10 modes of our DFT code, at constant volume.", "known_error": "They weren't checked against measurements. They leave out anharmonicity, expansion, the glass transition and the configurational entropy.", "heat_capacity_j_per_g_k": {"100 K": 0.132, "150 K": 0.187, "200 K": 0.229, "250 K": 0.259, "300 K": 0.28, "400 K": 0.307, "500 K": 0.321, "600 K": 0.33}, "vibrational_entropy_at_300_k_j_per_k_and_mole_of_atoms": 23.0, "zero_point_energy_mev_per_atom": 60.4}, "vibrations": {"method": "Our sums over the same harmonic r²SCAN+rVV10 modes and Allen–Feldman diffusivities of our DFT code, with the cells pooled. A participation ratio is 1 where all atoms share a mode's energy equally.", "known_error": "They weren't checked against measurements. In four cells of various glasses, VASP's wavenumbers agreed within about 5 cm⁻¹ (root mean square). So small a cell describes the lowest band poorly, and overstates a localised mode's participation ratio.", "columns": ["per cent of the modes", "their mean diffusivity in mm²/s", "per cent of the conductivity at 300 K", "their mean participation ratio at Γ", "per cent of the infrared intensity at Γ, by the Born charges of every cell"], "by_wavenumber_per_cm": {"0 to 50": [2.7, 0.705, 7.4, 0.17, 0.2], "50 to 100": [10.6, 0.449, 18.0, 0.26, 1.3], "100 to 150": [12.6, 0.37, 17.4, 0.28, 2.2], "150 to 200": [9.9, 0.307, 11.0, 0.32, 4.5], "200 to 250": [7.8, 0.214, 5.8, 0.31, 5.7], "250 to 300": [7.0, 0.236, 5.5, 0.29, 11.7], "300 to 350": [7.3, 0.286, 6.6, 0.29, 19.9], "350 to 400": [6.8, 0.318, 6.4, 0.29, 14.0], "400 to 450": [6.7, 0.306, 5.6, 0.29, 10.4], "450 to 500": [6.6, 0.306, 5.2, 0.27, 10.1], "500 to 550": [5.7, 0.314, 4.2, 0.27, 6.4], "550 to 600": [4.7, 0.307, 3.1, 0.26, 5.5], "600 to 650": [3.3, 0.298, 1.9, 0.23, 2.7], "650 to 700": [2.7, 0.221, 1.0, 0.18, 1.6], "700 to 750": [2.5, 0.162, 0.6, 0.12, 1.6], "750 to 800": [1.7, 0.082, 0.2, 0.08, 1.1], "800 to 850": [0.9, 0.046, 0.1, 0.04, 0.8], "850 to 900": [0.2, 0.045, 0.0, 0.02, 0.2]}}, "dielectric_response": {"method": "Perturbation theory in r²SCAN+rVV10 by our DFT code, on a shifted 2×2×2 mesh, with the ions' part from the harmonic modes at Γ. One soft mode can dominate that part in a cell, so these are medians over every cell.", "known_error": "These weren't themselves checked against measurements. In 356 oxide cells both constants were a median 2% above those of a method in VASP, whose static constant erred by about 25% against measured oxides. That one was 1.6 to 1.8 times too high for five of nine films with much La or Zr, and only 0.4 to 0.6 of the four highest measured constants, those of Nb₂O₅, SrTa₂O₆, LaLuO₃ and a bismuth borate.", "electronic_dielectric_constant": 5.3, "static_dielectric_constant": 25.9, "mean_born_charges_e": {"Hf": 4.54, "La": 4.23, "N": -3.27, "O": -2.71, "Zr": 4.75}}, "run_times": ["r²SCAN+rVV10 relaxation, perturbation theory with a field and Allen–Feldman sums in our DFT code, 6 runs (96 to 101 atoms): 825 to 926 s each on 16 vCPUs (AMD EPYC)."]}